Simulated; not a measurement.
{"formula": "NaAl11O17", "space_group": "P6_3/mmc", "property": "the elastic constants, and the bulk, shear and Young's moduli, in a hybrid", "method": {"name": "small strains in a hybrid, starting from the crystal as relaxed in r²SCANh", "program": "dft", "run_in": "r²SCANh", "as_run": ["The DFT code strained the relaxed crystal in r²SCANh. Its stresses are corrected for a coarse k-mesh by runs of r²SCAN."], "in_general": "The crystal is strained slightly along each independent direction, in the hybrid that relaxed it and its own magnetic order. Each cell's atoms are relaxed on a coarse k-mesh, and r²SCAN's change of stress on a fine one corrects for that, except in a magnetic or correlated insulator, or where a strain nearly closes r²SCAN's gap. The moduli are Hill's means at 0 K. The DFT code relaxes the crystal and each strained cell's atoms, and gives the stresses. Our own scripts combine them and fit the constants.", "caveats": ["Real β-alumina has extra Na and O, disordered in its conducting planes. This is the ideal NaAl₁₁O₁₇."]}, "notes": ["The DFT code strained the relaxed crystal in r²SCANh. Its stresses are corrected for a coarse k-mesh by runs of r²SCAN."], "structure": {"cell": {"a": 5.581, "c": 22.529}, "sites": [["Na", "2c", "1/3", "2/3", 0.25], ["Al", "2a", 0, 0, 0], ["Al", "4f", "1/3", "2/3", 0.5248], ["Al", "4f", "1/3", "2/3", 0.6754], ["Al", "12k", 0.1675, 0.335, 0.1067], ["O", "2d", "1/3", "2/3", 0.75], ["O", "4e", 0, 0, 0.1413], ["O", "4f", "1/3", "2/3", 0.0553], ["O", "12k", 0.1571, 0.3142, 0.5498], ["O", "12k", 0.4969, 0.9938, 0.1458]], "relaxed_in": "r²SCANh", "starting_structure": "a calculated one from the Materials Project"}, "values": {"bulk_modulus_in_GPa": 170, "shear_modulus_in_GPa": 76, "Young's_modulus_in_GPa": 199}, "notes_on_the_results": {"notes": ["Elastic constants in GPa (atoms relaxed under strains of about 1%, x along a and y in the plane of a and b): C₁₁ = 356, C₁₂ = 138, C₁₃ = 71.2, C₃₃ = 282, C₄₄ = 41.3.", "A polycrystal, by Hill's mean: bulk modulus 170 GPa, shear modulus 76.3 GPa, Young's modulus 199 GPa, Poisson's ratio 0.30.", "Held at the hybrid's lattice and not its own, and with its atoms relaxed, r²SCAN gives a bulk modulus of 170 GPa and a shear modulus of 74.5 GPa."]}, "run_times": {"this_calculation": ["r²SCAN relaxation in a fixed cell for the elastic constants, 5 runs (58 atoms, 54 k-points): from 18 s (5 steps) to 1.8 min (10 steps) on 16 vCPUs, summing to 5.3 min.", "r²SCANh relaxation in a fixed cell for the elastic constants, 4 runs (58 atoms, 4 k-points): from 22 s to 51 s (both of those: 4 steps) on 16 vCPUs, summing to 2.0 min.", "r²SCAN single point for the elastic constants, 4 runs (58 atoms, 4 k-points): 12 to 15 s each on 4 vCPUs (Intel Xeon), summing to 55 s.", "r²SCAN single point for the elastic constants, 4 runs (58 atoms, 54 k-points): 12 to 37 s each on 16 vCPUs (Intel Xeon), summing to 88 s.", "Together these used 2.4 vCPU-hours."]}}